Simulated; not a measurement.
{"material": "amorphous Si₆₀B₃₂Al₈ oxynitride with 50% N", "family": "silicate glasses and oxynitrides", "design": {"base": "Si", "second": "Al", "second_percent": 8, "third": "B", "third_percent": 32, "fourth": null, "fourth_percent": 0, "nitrogen": 50}, "nominal_atomic_percent": {"Al": 3.28, "B": 13.11, "N": 29.51, "O": 29.51, "Si": 24.59}, "method": "One cell of this glass, which learned potentials quenched from the melt and DFT then relaxed. One cell's values scatter about the glass's. Springs kept the hot anions from pairing. So fast a quench leaves more disorder than a real glass has, and the composition may really crystallise or unmix. VASP then calculated the cells in r²SCAN+rVV10 at one k-point, without spin. A learned potential proposes how the ions follow a strain or a field, and directions in which it slides are pinned. That can leave one cell's modulus a fifth too high. The moduli are Voigt's averages, an upper bound. Neighbours are counted within 1.32 times the cation's usual distance to its three nearest anions, and their means are over the cations. The mean bond length averages each kind of bond's median. The formation energy is from the elements' crystals and molecules, with no correction. The electrons' responses are plain r²SCAN's. The spectrum is of independent electrons on a finer mesh, with the empty bands raised by HSE06's shift. Tauc's line is fitted where α is 30,000 to 200,000 per cm, and no gap is given where it ends well below the cells' lowest transitions. The index is at 633 nm, from ε∞ in a finite field, with that spectrum's dispersion.", "check_against_measurements": {"summary": "Against measurements on dense films and bulk glasses of oxides and oxynitrides, this method's mean error, and its root-mean-square error in a change, were: density 1% low and 5% (45 cases); Young's modulus 18% low and 21% (29 cases); index 1% high and 3% (34 cases); dielectric constant κ 3% low and 37% (76 cases); Tauc gap 13% low and 23% (31 cases, and 1 with no value). Over amorphous materials of all sorts, they were 1% high and 2% for 50 bond lengths, and 1% high and 13% for 53 coordination numbers. No formation energy or thermal conductivity was compared.", "properties": {"density": {"bar": "met", "least_change_taken_as_resolved": "12%"}, "Young's modulus": {"bar": "missed, with an error in a change of 21% (23% among films), against a bar of 11% and 64% for predicting no change", "least_change_taken_as_resolved": "26%"}, "refractive index": {"bar": "missed, with an error in a change of 4.1% among films, against a bar of 3.5% and 19% for predicting no change", "least_change_taken_as_resolved": "7%"}, "dielectric constant κ": {"bar": "missed, with an error in a change of 37% (45% among films), against a bar of 15% and 90% for predicting no change", "least_change_taken_as_resolved": "57%"}, "Tauc gap": {"bar": "missed, with an error in a change of 23%, against a bar of 9% and 39% for predicting no change", "least_change_taken_as_resolved": "26%"}, "mean bond length": {"bar": "missed, with an error in a change of 2.7% among films, against a bar of 2% and 22% for predicting no change", "least_change_taken_as_resolved": "4%"}, "mean coordination number": {"bar": "missed, with an error in a change of 13% (15% among films), against a bar of 10% and 69% for predicting no change", "least_change_taken_as_resolved": "17%"}}}, "caution": "Some of these results are doubtful; see the notes after them.", "atoms_in_the_cell": {"Al": 3, "B": 13, "N": 30, "O": 29, "Si": 25}, "density_g_per_cm3": 2.669, "youngs_modulus_gpa": 157.159, "mean_coordination": 3.659, "mean_bond_length_angstrom": 1.633, "formation_energy_ev_per_atom": -1.837, "static_dielectric_constant": 6.18, "refractive_index": 1.787, "tauc_gap_ev": 4.91, "bulk_modulus_gpa": 104.735, "shear_modulus_gpa": 62.868, "electronic_dielectric_constant": 3.122, "hse06_gap_between_levels_at_gamma_ev": 4.352, "failures": [], "structure_from_the_learned_potential": {"cubic_cell_side_angstrom": 10.419, "positions_angstrom": {"Al": [[7.399, 7.863, 4.71], [3.223, 1.94, 8.831], [4.185, 4.133, 0.205]], "B": [[3.166, 8.544, 8.952], [8.219, 1.658, 1.145], [0.329, 2.84, 9.281], [5.579, 10.24, 2.166], [5.397, 3.63, 3.569], [8.214, 6.754, 7.324], [4.345, 1.99, 2.077], [2.387, 7.421, 3.001], [9.499, 2.612, 7.276], [5.018, 2.371, 5.654], [7.44, 9.813, 0.398], [3.585, 0.332, 5.069], [9.821, 3.837, 4.944]], "N": [[4.846, 1.053, 5.062], [5.252, 5.163, 7.359], [7.341, 7.534, 8.151], [10.377, 6.978, 10.397], [2.276, 9.648, 8.712], [6.246, 9.061, 5.987], [1.507, 1.995, 9.784], [6.078, 9.893, 0.838], [3.384, 2.84, 1.356], [2.955, 5.404, 6.498], [9.469, 3.148, 6.141], [4.316, 0.532, 2.144], [2.452, 0.46, 4.146], [8.318, 6.835, 5.891], [3.786, 7.722, 7.854], [0.243, 5.051, 5.146], [9.372, 5.978, 7.804], [8.192, 10.34, 7.723], [10.291, 9.975, 9.664], [3.625, 5.74, 9.769], [1.905, 0.32, 1.219], [4.831, 3.608, 4.925], [8.139, 5.601, 10.12], [9.727, 2.087, 8.551], [3.779, 8.529, 10.285], [8.084, 8.592, 0.069], [9.209, 3.308, 3.717], [8.292, 1.046, 2.332], [8.445, 3.085, 0.85], [3.465, 9.743, 6.147]], "O": [[9.718, 6.97, 2.842], [8.52, 9.005, 4.048], [1.754, 6.936, 1.885], [10.118, 0.924, 4.31], [4.852, 6.291, 4.737], [5.865, 4.265, 0.55], [0.831, 7.151, 6.238], [4.406, 6.476, 1.939], [5.481, 2.428, 6.948], [0.828, 10.237, 6.331], [5.393, 2.537, 2.761], [3.08, 8.61, 2.852], [5.998, 4.734, 3.097], [6.994, 3.441, 8.865], [10.099, 9.119, 1.668], [6.135, 9.861, 3.348], [2.378, 6.668, 4.136], [4.211, 0.831, 9.699], [0.252, 4.205, 9.451], [4.277, 3.315, 8.995], [2.575, 1.508, 7.306], [5.56, 9.537, 8.37], [5.915, 7.071, 0.014], [6.665, 7.27, 3.257], [7.509, 1.158, 4.908], [0.672, 8.939, 3.991], [8.028, 0.693, 10.387], [0.559, 2.535, 1.866], [10.364, 4.882, 1.636]], "Si": [[0.244, 6.436, 1.626], [3.802, 5.987, 8.02], [5.472, 6.254, 3.199], [1.421, 0.116, 10.003], [9.735, 5.63, 9.412], [0.874, 10.372, 4.712], [4.509, 5.083, 5.778], [9.889, 6.214, 6.172], [9.062, 0.527, 8.94], [2.202, 10.358, 7.141], [6.258, 0.147, 4.813], [7.368, 7.127, 9.841], [5.627, 3.636, 8.031], [7.119, 9.164, 7.595], [4.35, 6.951, 0.344], [9.666, 3.496, 2.064], [2.86, 10.189, 2.56], [9.747, 8.568, 3.156], [4.881, 9.859, 10.031], [1.706, 6.006, 5.451], [7.338, 4.093, 10.378], [1.879, 2.072, 1.115], [9.791, 8.61, 0.161], [4.677, 8.884, 6.927], [8.714, 1.59, 3.841]]}}, "structure_relaxed_by_dft": {"cubic_cell_side_angstrom": 10.4, "positions_angstrom": {"Al": [[7.382, 7.845, 4.694], [3.223, 1.94, 8.797], [4.172, 4.126, 0.215]], "B": [[3.151, 8.515, 8.947], [8.194, 1.652, 1.126], [0.339, 2.843, 9.244], [5.57, 10.222, 2.174], [5.41, 3.621, 3.556], [8.191, 6.737, 7.311], [4.343, 1.985, 2.071], [2.411, 7.399, 3.003], [9.427, 2.631, 7.267], [5.015, 2.364, 5.636], [7.436, 9.797, 0.424], [3.57, 0.334, 5.06], [9.778, 3.825, 4.935]], "N": [[4.832, 1.047, 5.062], [5.263, 5.152, 7.356], [7.318, 7.515, 8.142], [10.372, 6.976, 10.375], [2.272, 9.619, 8.695], [6.229, 9.034, 5.98], [1.508, 1.999, 9.758], [6.072, 9.889, 0.848], [3.371, 2.846, 1.369], [2.966, 5.395, 6.484], [9.369, 3.188, 6.136], [4.307, 0.531, 2.132], [2.434, 0.468, 4.144], [8.296, 6.812, 5.874], [3.794, 7.696, 7.854], [0.252, 5.028, 5.133], [9.354, 5.965, 7.787], [8.173, 10.326, 7.688], [10.273, 9.963, 9.636], [3.611, 5.73, 9.759], [1.891, 0.324, 1.221], [4.832, 3.601, 4.907], [8.132, 5.594, 10.108], [9.714, 2.091, 8.525], [3.765, 8.516, 10.28], [8.07, 8.577, 0.074], [9.17, 3.294, 3.702], [8.259, 1.009, 2.302], [8.431, 3.078, 0.846], [3.456, 9.724, 6.14]], "O": [[9.692, 6.962, 2.839], [8.504, 9.001, 4.061], [1.759, 6.917, 1.893], [10.09, 0.929, 4.288], [4.89, 6.285, 4.739], [5.854, 4.254, 0.545], [0.826, 7.133, 6.224], [4.392, 6.453, 1.955], [5.49, 2.421, 6.931], [0.803, 10.212, 6.325], [5.399, 2.529, 2.747], [3.09, 8.597, 2.859], [6.031, 4.726, 3.095], [6.995, 3.419, 8.854], [10.074, 9.11, 1.666], [6.096, 9.82, 3.369], [2.41, 6.642, 4.136], [4.193, 0.832, 9.677], [0.269, 4.211, 9.417], [4.269, 3.317, 8.974], [2.562, 1.504, 7.28], [5.555, 9.524, 8.366], [5.902, 7.057, 0.037], [6.68, 7.259, 3.221], [7.488, 1.16, 4.892], [0.672, 8.917, 3.983], [8.008, 0.696, 10.34], [0.557, 2.541, 1.868], [10.336, 4.882, 1.627]], "Si": [[0.245, 6.434, 1.622], [3.806, 5.969, 8.012], [5.488, 6.238, 3.19], [1.426, 0.12, 9.982], [9.728, 5.626, 9.394], [0.86, 10.357, 4.705], [4.524, 5.071, 5.773], [9.866, 6.186, 6.157], [9.045, 0.529, 8.905], [2.185, 10.327, 7.124], [6.243, 0.139, 4.824], [7.351, 7.118, 9.832], [5.629, 3.621, 8.018], [7.103, 9.142, 7.584], [4.334, 6.941, 0.357], [9.64, 3.498, 2.061], [2.848, 10.179, 2.563], [9.722, 8.56, 3.156], [4.866, 9.847, 10.033], [1.705, 5.982, 5.439], [7.332, 4.088, 10.359], [1.871, 2.074, 1.114], [9.775, 8.601, 0.154], [4.662, 8.862, 6.92], [8.68, 1.577, 3.812]]}}, "notes_on_the_results": {"known_limit": "Over the 6 cells of amorphous Si₆₀B₃₂Al₈ oxynitride with 50% N, 11 of the 79 B atoms have only two neighbours. The learned potential's fast quench often leaves such atoms, so boron's coordination here, and the properties that depend on it, needn't be a real glass's. "}, "run_times": ["melt and quench on the learned potential PET-MAD-S 1.6 (with VASP's single points, to correct its pressure), 6 runs (100 atoms): 7,061 to 8,335 s each on 4 vCPUs (AMD EPYC).", "r²SCAN+rVV10 relaxation in VASP, 6 runs (100 atoms): 189 to 403 s each on 16 vCPUs (AMD EPYC, Intel Xeon).", "r²SCAN response to a field in VASP, 3 runs (100 atoms): 613 to 1,052 s each on 16 vCPUs (AMD EPYC, Intel Xeon).", "r²SCAN+rVV10 force constants in VASP, 3 runs (100 atoms): 433 to 782 s each on 16 vCPUs (AMD EPYC, Intel Xeon).", "r²SCAN+rVV10 elastic constants in VASP, 5 runs (100 atoms): 484 to 852 s each on 16 vCPUs (AMD EPYC).", "HSE06 levels in VASP, 4 runs (100 atoms): 88 to 829 s each on 16 vCPUs (AMD EPYC, Intel Xeon).", "r²SCAN optical spectrum in VASP, 4 runs (100 atoms): 343 to 610 s each on 16 vCPUs (AMD EPYC).", "r²SCAN response to a field in VASP, with no result: 75 s on 16 vCPUs (AMD EPYC).", "r²SCAN response to a field in VASP (again, by damped steps, as the Born charges had missed their sum rule) (100 atoms): 1,534 s on 16 vCPUs (AMD EPYC).", "r²SCAN+rVV10 elastic constants in VASP, with no result: 1,385 s on 16 vCPUs (Intel Xeon)."]}